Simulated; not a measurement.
{"formula": "Hf2TaPd", "space_group": "P4/mmm", "property": "relaxed structure and formation energy", "method": {"name": "r²SCAN", "program": "dft", "known_error": "On alloys and other crystals with few anions or none in our tests, it missed measured formation enthalpies by 0.05 eV per atom and volumes by 1.5% on average. Its competing phases and elements may have used any of our builds. Put on one zero, their energies agreed within 0.13 meV per atom in nine of ten, but about one magnetic run in fifty ended in another state."}, "notes": ["A learned potential took the relaxation's first steps, and DFT finished it. No distortion of lower symmetry was looked for, except any that an order of spins or orbitals brings, so the crystal may be unstable against one.", "The values with spin–orbit coupling rest on a further run, with no atom moved. All the others leave it out.", "The hull is built from a list of measured and predicted phases of these elements, in the same method. Most of those were relaxed by a learned potential and then loosely by DFT, which in a few left the potential's cell as it was.", "In our tests the cohesive energies of 22 transition metals missed by 0.4 eV per atom on average, and a compound carries its elements' errors in proportion.", "The states at the Fermi level are averaged over about 0.1 eV.", "The formation energy is relative to hcp Hf, bcc Ta and fcc Pd (ferromagnetic in r²SCAN, unlike the real metal; the moments lower that metal by about 10 meV per Pd atom).", "Our list of phases has no other structure of this formula, so none was compared."], "values": {"formation_energy_eV_per_atom": -0.332, "energy_above_hull_meV_per_atom": 56, "cohesive_energy_eV_per_atom": 6.53, "band_gap_eV": 0.0, "states_at_fermi_level_per_eV_per_atom": 0.67, "unenhanced_sommerfeld_coefficient_mJ_per_K2_per_mol_of_atoms": 1.58, "density_g_per_cm3": 14.14, "volume_Å3_per_atom": 18.92, "magnetic_order": "none", "formation_energy_with_spin_orbit_eV_per_atom": -0.335, "band_gap_with_spin_orbit_eV": 0.0, "states_at_fermi_level_with_spin_orbit_per_eV_per_atom": 0.69, "dimensions_of_bonding": 3, "is_polar": false, "nearest_neighbours_Å": {"Hf–Pd": 2.88, "Hf–Ta": 2.95}, "neighbours": {"Hf": "4 Pd at 2.88 Å, 4 Ta at 2.95 Å and 6 Hf (4 at 3.25, 1 at 3.48 and 1 at 3.69 Å)", "Ta": "8 Hf at 2.95 Å and 4 Ta at 3.25 Å", "Pd": "8 Hf at 2.88 Å and 4 Pd at 3.25 Å"}, "shortest_distances_of_other_pairs_Å": {"Ta–Pd": 3.59}, "lowest_mixture_of_other_formulas": [{"formula": "Hf2Pd", "space_group": "I4/mmm", "share_of_atoms": 0.75, "formation_energy_eV_per_atom": -0.514, "structure_is_from": "the Materials Project"}, {"formula": "Ta", "space_group": "P-42_1m", "share_of_atoms": 0.25, "formation_energy_eV_per_atom": -0.01, "lies_below_the_elements_reference": true, "structure_is_from": "the Materials Project"}], "energy_above_that_mixture_meV_per_atom": 56}, "structure": {"cell": {"a": 3.248, "c": 7.177}, "sites": [["Hf", "2g", 0, 0, 0.2574], ["Ta", "1c", 0.5, 0.5, 0], ["Pd", "1d", 0.5, 0.5, 0.5]], "relaxed_in": "r²SCAN", "before_relaxation": {"source": "a calculated one from the Alexandria database", "space_group": "P4/mmm", "cell": {"a": 3.276, "c": 7.133}, "sites": [["Hf", "2g", 0, 0, 0.2548], ["Ta", "1c", 0.5, 0.5, 0], ["Pd", "1d", 0.5, 0.5, 0.5]]}}, "notes_on_the_results": {"notes": ["No lower state came from starting with parallel or opposed spins."]}, "run_times": {"relaxation_and_ground_state": ["The learned potential PET-MAD, first guess at the structure, which DFT may not use (4 atoms): 13 s on 4 vCPUs (AMD EPYC).", "r²SCAN single point, 11 runs: from 5 s (4 atoms, 432 k-points, light settings) to 22 s (8 atoms, 216 k-points, spin-polarised, light settings) on 4 vCPUs (AMD EPYC), summing to 1.9 min.", "r²SCAN relaxation (4 atoms, 486 k-points, 6 steps): 12 s on 4 vCPUs (AMD EPYC).", "r²SCAN relaxation (4 atoms, 2,700 k-points, 5 steps): 13 s on 16 vCPUs (AMD EPYC).", "r²SCAN single point with band energies (4 atoms, 576 k-points, bands at 270 k-points): 15 s on 4 vCPUs (AMD EPYC).", "r²SCAN single point with density of states (4 atoms, 2,000 k-points): 29 s on 4 vCPUs (AMD EPYC).", "r²SCAN+SOC single point with density of states (4 atoms, 2,000 k-points): 18 s on 16 vCPUs (AMD EPYC).", "Together these used 21 vCPU-minutes."]}}